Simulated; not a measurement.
{"formula": "NaBeAs", "space_group": "P6_3/mmc", "property": "large polarons", "method": {"name": "r²SCAN, by Fröhlich's model and Feynman's solution of it, from the band masses, the Born charges and the vibrations at Γ", "program": "our DFT code", "known_error": "In our tests on six simple semiconductors and halides, the electrons' coupling lay within 20% of the value that follows from measurements in five (listed by Devreese, arXiv:cond-mat/0004497) and was half of it in CuCl (whose measured phonon we took from memory), and holes, edges of d or f bands and compounds of Pb, Bi or Po weren't tested."}, "notes": ["Spin–orbit coupling is left out. Where an edge is made of the levels of As, other than s levels, it can change that carrier's mass severalfold, and the other values change with the mass.", "Masses are in electron masses, at the polar phonons' energy from each band edge, and α is the Fröhlich coupling. The model leaves out short-range forces, which can trap a carrier whatever its α.", "Here k is in the reciprocal vectors of the cell that is given.", "The remaining notes are on the crystal's structure and ground state.", "The gap in r²SCAN is typically 20 to 30% too narrow, by our tests."], "values": {"electron_frohlich_coupling": 0.877, "electron_polaron_binding_meV": 27, "electron_polaron_mass_m_e": 0.68, "hole_frohlich_coupling": 0.87, "hole_polaron_binding_meV": 26, "hole_polaron_mass_m_e": 0.66, "mean_longitudinal_polar_phonon_meV": 31}, "structure": {"cell": {"a": 3.814, "c": 8.888}, "sites": [["Na", "2a", 0, 0, 0], ["Be", "2c", "1/3", "2/3", 0.25], ["As", "2d", "1/3", "2/3", 0.75]], "relaxed_in": "r²SCAN", "starting_structure": "a measured one from the Crystallography Open Database"}, "ground_state": {"method": "r²SCAN", "program": "our DFT code", "energy_above_hull_meV_per_atom": 0, "magnetic_order": "none"}, "notes_on_the_results": {"notes": ["ε∞ is 7.08 and ε₀ is 10.9, and 1/ε∞ − 1/ε₀, as a mean over directions, is 0.0505. The longitudinal polar modes that screen most lie between 19 and 77 meV. One mean stands for them only roughly.", "Electrons, at a point near k = (0.5, 0, 0.23): the conductivity mass is 0.57, and α uses ⟨√m⟩² = 0.64. Summed over the polar modes, α is 0.88, and with a mean phonon of 31 meV the length √(ħ/2mω) is 14.0 Å. The polaron is bound by 27.2 meV, and its mass is 0.68. With the band's anisotropy, the coupling is taken to add to the polaron's mass as α = 0.99 would in a round band. By direction and band, the masses run from about 0.33 to 1.6 or more, so one mass stands for them only roughly.", "Holes, at Γ: the conductivity mass is 0.55, and α uses ⟨√m⟩² = 0.56, over 2 bands. Summed over the polar modes, α is 0.87, and with a mean phonon of 30 meV the length √(ħ/2mω) is 15.1 Å. The polaron is bound by 26.4 meV, and its mass is 0.66. With the band's anisotropy, the coupling is taken to add to the polaron's mass as α = 1.08 would in a round band. By direction and band, the masses run from about 0.15 to 5.1 or more, so one mass stands for them only roughly.", "The remaining notes are on the crystal's structure and ground state.", "An estimate puts this formula's other structure higher. It rests on a stored DFT result in VASP's r²SCAN, shifted by a fit to the scale of our DFT code's r²SCAN. Only the shift depends on a structure that a learned potential relaxed."]}, "run_times": {"this_property": ["Our DFT code, r²SCAN DFPT Γ-point phonons, permittivity and Born charges with their ground state (6 atoms, 147 k-points, further k-points of its own for the field's response): 37 s on 4 vCPUs (AMD EPYC).", "Our DFT code, r²SCAN single point with band energies, 5 runs (6 atoms, 108 k-points): from 4 s (bands at 42 k-points) to 6 s (bands at 21 k-points) on 4 vCPUs (AMD EPYC), summing to 25 s.", "Together these used 4.1 vCPU-minutes."]}}